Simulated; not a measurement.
{"reaction": "TiCpMe3 → TiCpMe2 + Me", "what": "Loss of Me from (cyclopentadienyl)trimethyltitanium as a radical, in the gas", "ligands": {"Cp": "cyclopentadienyl", "Me": "methyl"}, "about": "Each species is calculated as one uncharged molecule in vacuum, in its lowest form found, whatever its form in a real solid, liquid or vapour. Molecules are chosen to fill series, and some have never been made.", "series": ["Loss of Me from MCpMe3 as a radical, in the gas", "Loss of X from TiCpX3 as a radical, in the gas", "Loss of Me from TiMe3Z as a radical, in the gas", "Loss of Me from TiMeₙCp₄₋ₙ as a radical, in the gas"], "method": {"program": "The DFT code, in Gaussian basis sets, with all electrons and scalar relativity (X2C).", "structures": "Shapes, conformers and spins were searched with the learned potential OrbMol-v2. The lowest few of each spin were then relaxed in PBE0-D3(BJ), which also gave the harmonic vibrations. That used x2c-TZVPPall on C and H, and the energies' basis on other atoms.", "energies": "Single points on those structures, each with a search for lower electronic states, in x2c-TZVPPall (quadruple zeta from K on) with added diffuse functions, and with no counterpoise correction. Open shells are unrestricted, and so is a singlet where that lowers it. Each species has the spin that is lowest in ωB97M-V, which is the main method. ωB97M(2) is a double hybrid. Its second-order term can fail badly for a partly filled d shell, above all in the first row.", "CCSD(T)": "On restricted Hartree–Fock orbitals, in x2c-TZVPPall, plus MP2's change on going to x2c-QZVPPall with added diffuse functions. Hf to Hg instead have cc-pwCVTZ-PP and cc-pwCVQZ-PP, with core potentials. The valence is correlated, with any shells just under it, and the rest is frozen. It isn't extrapolated to a complete basis.", "thermal_terms": "An ideal gas at 1 bar, of rigid rotors with PBE0-D3(BJ)'s unscaled harmonic vibrations. The entropy of modes under about 100 cm⁻¹ is damped by Grimme's formula. Only one conformer counts, so entropies and free energies of floppy molecules are rough. All the methods share these terms, and the spin–orbit shift.", "charges_and_bond_orders": "Intrinsic charges and spin populations come from the DFT code's own form of intrinsic atomic orbitals, and bond orders are Wiberg–Mayer indices in similar orbitals.", "spin_orbit_coupling": "Only degenerate radicals' first-order lowering is counted, from their PBE0 orbitals, or for a free atom from the DFT code's built-in PBE atom."}, "check_against_measurements": "On 30 measured transition metals' bond enthalpies (nearly all to F, Cl or methyl, and none of them to Zr or Hf), ωB97M-V is off by a mean of 18 kJ/mol (4.8%), and passes the marks that were set beforehand. Its changes between like molecules are 23% off, and 47 of the 49 clear ones have the right sign. The other methods' mean errors are PBE0-D3(BJ) 3.7%, r²SCAN-D4 6.2%, ωB97M(2) 5.3%, CCSD(T) 3.8% on 25. CCSD(T)'s leaves out 1 case with a free Cu atom or opposed spins, withheld by a rule made after this check showed that such values can be far off.", "check_of_the_search": "Of 139 random reactions that were searched again, with 2.5 times the effort and other random starts, 0 of 263 species and 2 of 32 saddles came out over 4 kJ/mol lower. The largest fall in a barrier was 41 kJ/mol (13%). The reaction enthalpies moved by a mean of 0.1 kJ/mol (0.04%). That leaves out 1 whose repeat hadn't ended.", "products_less_reactants": {"enthalpy_at_298_K_kJ_per_mol": {"ωB97M-V": 226.3, "PBE0-D3(BJ)": 227.2, "r²SCAN-D4": 236.3, "ωB97M(2)": 241.1, "CCSD(T)": 242.3}, "agreement": "The 5 values agree on its sign. They span 16 kJ/mol, or 7% of ωB97M-V's.", "its_parts_kJ_per_mol": {"ωB97M-V electronic energy": 238.7, "spin–orbit shift": 0.0, "PBE0-D3(BJ) zero-point energy": -18.3, "heating to 298 K": 5.9}, "PBE0-D3(BJ)_entropy_at_298_K_J_per_mol_K": 163, "ωB97M-V_Gibbs_energy_at_1_bar_kJ_per_mol": {"298 K": 178, "500 K": 146, "700 K": 116}, "D3(BJ)_dispersion's_part_of_PBE0's_value_kJ_per_mol": 13.9}, "the_broken_bond_in_PBE0-D3(BJ)": {"ligand": "Me", "distances_Å": {"Ti–C": 2.082}, "bond_order": 0.84, "relaxed_force_constant_N_per_m": 182, "ligand's_intrinsic_charge_e": -0.36, "ligand's_Bader_charge_e": -0.49, "electronic_energy_to_part_the_unrelaxed_fragments_kJ_per_mol": 296, "their_relaxation_afterwards_kJ_per_mol": {"the rest": -22, "the ligand": -34}}, "ceilings_on_the_rate": {"method": "A rough ceiling, as no path was searched: the equilibrium constant, times the rate at which the two products would rejoin if every collision of hard spheres 5 Å across did so, and at most kT/h. A barrier to rejoining, a change of spin or the need to line up makes the real rate lower, perhaps by powers of ten. It's the forward rate alone, in the high-pressure limit, so a small molecule at a reactor's pressure can be far slower, and a surface far faster. The rates aren't checked against measurements, and an error of 10 kJ/mol changes one 8-fold at 300 °C. The methods share their entropies, whose error can be tenfold too, and isn't in the spread.", "200 °C": {"log10_of_the_rate_per_s": {"ωB97M-V": -6.6, "PBE0-D3(BJ)": -6.7, "r²SCAN-D4": -7.7, "ωB97M(2)": -8.2, "CCSD(T)": -8.4}, "spread_across_methods_in_powers_of_ten": 1.8, "in_ωB97M-V": {"set_by": "the products' parting", "ΔH_kJ_per_mol": 226, "log10_of_the_prefactor_of_exp(−ΔH/RT)_per_s": 18.3}}, "300 °C": {"log10_of_the_rate_per_s": {"ωB97M-V": -2.4, "PBE0-D3(BJ)": -2.5, "r²SCAN-D4": -3.3, "ωB97M(2)": -3.7, "CCSD(T)": -3.8}, "spread_across_methods_in_powers_of_ten": 1.5, "in_ωB97M-V": {"set_by": "the products' parting", "ΔH_kJ_per_mol": 225, "log10_of_the_prefactor_of_exp(−ΔH/RT)_per_s": 18.2}}, "400 °C": {"log10_of_the_rate_per_s": {"ωB97M-V": 0.6, "PBE0-D3(BJ)": 0.5, "r²SCAN-D4": -0.2, "ωB97M(2)": -0.6, "CCSD(T)": -0.7}, "spread_across_methods_in_powers_of_ten": 1.2, "in_ωB97M-V": {"set_by": "the products' parting", "ΔH_kJ_per_mol": 224, "log10_of_the_prefactor_of_exp(−ΔH/RT)_per_s": 18.0}}}, "species": [{"species": "TiCpMe3", "name": "(cyclopentadienyl)trimethyltitanium", "formula": "C8H14Ti", "spin": "singlet", "starts_relaxed": {"by the learned potential": 24, "by DFT, until clearly higher": 1}, "in_PBE0-D3(BJ)": {"bonds_to_the_centre": [{"ligand": "Cp", "count": 1, "binds": "by 5 of its 5 possible donor atoms", "distances_Å": {"Ti–C": [2.37, 2.374, 2.376, 2.377, 2.377]}, "sum_of_those_bonds'_orders": 1.14, "ligand's_intrinsic_charge_e": -0.3}, {"ligand": "Me", "count": 3, "distances_Å": {"Ti–C": 2.082}, "bond_order": 0.84, "relaxed_force_constant_N_per_m": 182, "ligand's_intrinsic_charge_e": -0.36}], "angles_degrees": {"C–Ti–C": [104, 105], "C–Ti–Cp": [114]}, "centre's_charge_e": {"intrinsic": 1.39, "Bader": 1.92}, "dipole_moment_D": 1.08, "highest_filled_level_eV": -7.24, "orbital_gap_eV": 5.95, "zero_point_energy_kJ_per_mol": 493.4, "entropy_at_298_K_J_per_mol_K": 468, "strongest_harmonic_infrared_bands_[cm⁻¹,km/mol]": [[499, 76], [583, 84], [590, 38], [832, 166], [3100, 36]], "atoms_Å": "Ti 0.000 0.000 0.000; C 0.518 2.154 0.854; C -0.144 2.335 -0.377; C 0.669 1.803 -1.397; C 1.833 1.287 -0.794; C 1.741 1.504 0.595; H 0.140 2.437 1.823; H -1.125 2.765 -0.509; H 0.430 1.773 -2.448; H 2.639 0.779 -1.301; H 2.467 1.196 1.331; C -0.969 -0.686 -1.710; H -0.287 -0.890 -2.540; H -1.759 -0.019 -2.067; H -1.429 -1.633 -1.401; C 1.277 -1.558 0.520; H 1.727 -1.429 1.508; H 2.076 -1.734 -0.204; H 0.633 -2.447 0.549; C -1.460 -0.049 1.484; H -1.895 -1.054 1.412; H -2.259 0.684 1.345; H -1.047 0.074 2.489"}}, {"species": "TiCpMe2", "name": "(cyclopentadienyl)dimethyltitanium", "formula": "C7H11Ti", "spin": "doublet", "⟨S²⟩_in_ωB97M-V": 0.754, "starts_relaxed": {"by the learned potential": 24, "by DFT, until clearly higher": 1}, "in_PBE0-D3(BJ)": {"bonds_to_the_centre": [{"ligand": "Cp", "count": 1, "binds": "by 5 of its 5 possible donor atoms", "distances_Å": {"Ti–C": [2.342, 2.354, 2.356, 2.391, 2.393]}, "sum_of_those_bonds'_orders": 1.1, "ligand's_intrinsic_charge_e": -0.39}, {"ligand": "Me", "count": 2, "distances_Å": {"Ti–C": 2.103}, "bond_order": 0.79, "relaxed_force_constant_N_per_m": 163, "ligand's_intrinsic_charge_e": -0.45}], "angles_degrees": {"C–Ti–C": [115], "C–Ti–Cp": [122, 124]}, "centre's_charge_e": {"intrinsic": 1.29, "Bader": 1.7}, "centre's_intrinsic_spin_population": 1.05, "dipole_moment_D": 1.05, "highest_filled_level_eV": -5.54, "orbital_gap_eV": 3.97, "zero_point_energy_kJ_per_mol": 396.9, "entropy_at_298_K_J_per_mol_K": 436, "strongest_harmonic_infrared_bands_[cm⁻¹,km/mol]": [[526, 88], [574, 60], [816, 124], [1040, 32], [1141, 43]], "atoms_Å": "Ti 0.000 0.000 0.000; C 1.067 1.228 -1.752; C 1.981 0.282 -1.240; C 2.254 0.627 0.102; C 1.493 1.774 0.422; C 0.767 2.146 -0.729; H 0.640 1.224 -2.743; H 2.404 -0.551 -1.782; H 2.903 0.089 0.776; H 1.476 2.281 1.375; H 0.070 2.966 -0.801; C -1.957 0.181 -0.748; H -2.226 0.967 -1.453; H -2.607 0.277 0.134; H -2.197 -0.787 -1.212; C 0.253 -1.521 1.437; H 0.532 -1.129 2.421; H 1.000 -2.275 1.165; H -0.714 -2.033 1.545"}}, {"species": "Me", "name": "methyl radical", "formula": "CH3", "smiles": "[CH3]", "spin": "doublet", "⟨S²⟩_in_ωB97M-V": 0.753}], "run_times": ["search over shapes, conformers and spins, with the learned potential OrbMol-v2, 3 runs (4 to 23 atoms): 14 to 130 s each on 4 vCPUs (AMD EPYC).", "PBE0-D3(BJ) relaxations and vibrations, in the DFT code, 2 runs (19 to 23 atoms): 243 to 294 s each on 8 vCPUs (AMD EPYC).", "single points in four functionals, with PBE0's charges and bond orders, in the DFT code, 2 runs (19 to 23 atoms): 226 to 383 s each on 8 vCPUs (AMD EPYC).", "PBE0-D3(BJ) relaxations and vibrations, in the DFT code (4 atoms): 14 s on 4 vCPUs (Intel Xeon).", "single points in four functionals, with PBE0's charges and bond orders, in the DFT code (4 atoms): 15 s on 4 vCPUs (AMD EPYC).", "CCSD(T) in a triple-zeta basis, and MP2 in a quadruple-zeta one, in the DFT code, 2 runs (19 to 23 atoms): 667 to 2,251 s each on 32 vCPUs (AMD EPYC).", "CCSD(T) in a triple-zeta basis, and MP2 in a quadruple-zeta one, in the DFT code, in which at least one calculation stopped for want of memory (19 atoms): 405 s on 16 vCPUs (AMD EPYC).", "CCSD(T) in a triple-zeta basis, and MP2 in a quadruple-zeta one, in the DFT code (4 atoms): 4 s on 4 vCPUs (AMD EPYC).", "PBE0-D3(BJ) single points of the two unrelaxed fragments, in the DFT code (19 atoms): 16 s on 8 vCPUs (AMD EPYC)."]}